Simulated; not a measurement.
{"formula": "Ca2AlF8", "space_group": "C2/m", "property": "lattice thermal conductivity", "of": {"temperature_K": 300}, "method": {"name": "the phonons' Boltzmann equation by relaxation times, with three-phonon and isotope scattering but none by spins, and wave-like tunnelling between branches, on forces from r²SCAN", "program": "The DFT code and phono3py 4.13, with our own scripts for the force constants", "known_error": "In our tests near 300 K, some in PBEsol, crystals that were too anharmonic for this method or had imaginary modes came out at 0.3 to 4 times the measured value."}, "notes": ["The crystal is taken as perfectly ordered, and any mixing of its elements on one kind of site, as in a solid solution, would usually lower the conductivity, and greatly if their masses differ widely.", "The forces are those of the ferromagnetic state that was calculated, at 0 K. Heat that the spins carry is left out, and so is their scattering of phonons. That scattering would lower the lattice's part, above all where the spins are disordered. In our test at 300 K, MnF₂, MnO and MnTe, and NiO and Fe₂O₃ with a U, came out at 0.7 to 1.4 times their measured conductivities, but Cr₂O₃ at 3.4 times.", "An element's sites are numbered in the order in which the structure lists them.", "Wavevectors q are in the reciprocal axes of the conventional cell.", "The remaining notes are on the crystal's structure and ground state.", "Where the moments lie on non-metals, the gap in r²SCAN can be far narrower than a hybrid functional's.", "r²SCAN can choose the wrong magnetic order, or give one to a crystal that really has none."], "caution": "Some of these results are doubtful; see the notes after them.", "values": {"conductivity_W_per_m_K": null}, "structure": {"cell": {"a": 9.584, "b": 7.031, "c": 4.5, "beta": 114.14}, "sites": [["Ca", "4i", 0.3396, 0, 0.6265], ["Al", "2a", 0, 0, 0], ["F", "4i", 0.0946, 0, 0.7158], ["F", "4i", 0.4028, 0, 0.1799], ["F", "8j", 0.133, 0.1766, 0.2366]], "relaxed_in": "r²SCAN", "starting_structure": "a calculated one from the Alexandria database"}, "ground_state": {"method": "r²SCAN", "program": "dft", "energy_above_hull_meV_per_atom": 61, "magnetic_order": "ferromagnetic", "kind_of_order_is_decided_in_this_method": false}, "notes_on_the_results": {"notes": ["Those differ slightly, which adds to the error of any difference between the runs, and can by itself fail a check.", "The conductivity isn't settled, since the fitted force constants give imaginary phonons, among them one of 14i cm⁻¹ at q = (0, 0, 1/2) (in the Brillouin zone of C2/m), with 99% of its kinetic energy on F (55% on F1 and 36% on F3), so the crystal may be unstable at 0 K in this method, though the error from the fit or the k-points can be as large in a soft mode.", "With the imaginary modes simply left out, phono3py gives 3.5 W/(m K) at 300 K, as a mean over directions, with principal values from 2.6 to 4.9. That is by relaxation times and tunnelling, and without four-phonon scattering. It may be far off, and counts as no value. In our test in DFT, five real crystals with modes of up to 110i cm⁻¹ came out at 0.3 to 1.9 times their measured conductivities.", "In its harmonic spectrum, by frozen waves, a mode at Γ or on the zone's boundary is too soft, beside the calculation's noise, to be sure of its frequency or that it's real.", "The remaining notes are on the crystal's structure and ground state.", "The magnetic order is undecided, since the lowest states are too close to rank with confidence."]}, "run_times": {"this_property": ["Drawing of randomly displaced supercells: 3 s on 4 vCPUs (AMD EPYC).", "r²SCAN single point, 131 runs (spin-polarised): from 5 s (33 atoms, 12 k-points) to 85 s (55 atoms, 32 k-points) on 16 vCPUs, summing to 42 min.", "r²SCAN single point (55 atoms, 2×2×2 k-mesh, spin-polarised): 71 s on 16 vCPUs (Intel Xeon).", "PBEsol single point (11 atoms, 75 k-points, spin-polarised): 10 s on 4 vCPUs (Intel Xeon).", "PBEsol single point (11 atoms, 704 k-points, spin-polarised): 8 s on 16 vCPUs (AMD EPYC).", "PBEsol relaxation, 3 runs (11 atoms, spin-polarised): from 6 s (288 k-points, 3 steps) to 18 s (147 k-points, 10 steps) on 16 vCPUs, summing to 32 s.", "PBEsol single point with band energies, 2 runs (11 atoms, 704 k-points, spin-polarised): 8 s (bands at 21 k-points) and 26 s (bands at 462 k-points) on 16 vCPUs.", "phono3py, harmonic phonons, after a fit of force constants to given forces (11 atoms, 770 q-points): 51 s on 16 vCPUs (AMD EPYC).", "phono3py, phonon Boltzmann transport by relaxation times with three-phonon scattering, after a fit of force constants to given forces (11 atoms, 770 q-points): 3.3 min on 16 vCPUs (AMD EPYC).", "Together these used 13 vCPU-hours."]}}